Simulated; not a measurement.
{"material": "AlN with Mg on 25% of the cation sites and Ti on 25% of the cation sites, stress-free", "wanted": "its permittivity, stiffness and piezoelectric constants", "series": ["AlN with n Mg on cation sites and n Ti on cation sites, in a cell of 48 formula units, stress-free: the number n changes", "AlN with 12 X on cation sites and 12 Ti on cation sites, in a cell of 48 formula units, stress-free: the element X changes", "AlN with 12 Mg on cation sites and 12 X on cation sites, in a cell of 48 formula units, stress-free: the element X changes"], "method": "Plane-wave PAW DFT in our DFT code, at 0 K, in a neutral periodic cell of 48 formula units, Al24Mg12Ti12N48, with a smooth cutoff centred at 570 eV (510 in HSE06). Structures were searched with the learned potential PET-MAD, and relaxed on the forces of r²SCAN+rVV10. The cations are in one fixed quasi-random arrangement. The cell's a and c are relaxed, and it keeps its hexagonal shape. Values in r²SCAN, PBEsol, LDA and HSE06 are each relaxed again in that functional, on its own lattice. Gaps are between the last filled and the first empty level on four k-points that include Γ, after a search for lower electronic states. Optical permittivities and Born charges are by perturbation theory, on k-points that our DFT code refines. The ions' harmonic response, the stiffness and the Berry phases are by finite differences on the k-point (¼, ¼, ¼), and in HSE06 on those four points.", "definitions": "Permittivities are relative and at fixed strain, stiffnesses are at fixed field, and piezoelectric constants are the proper ones. All are those of one domain, with no part from moving walls, hopping defects or a change of phase. Axis 3 is c, from a cation to the anion that it bonds along c, and the tensors are averaged about it. d33f = e33/C33 and e31f = e31 − e33·C13/C33 are a clamped film's, kt² = e33²/(e33² + ε₀·ε33·C33), and the sound speed is the longitudinal one at open circuit. The effective polar frequency is that at which one vibration with all the Born charges' strength would give the ions' part of the permittivity. The shifts are means along axis 3, for a field or a strain along it, and linearity is tested only there. Coordinations are Hoppe's effective ones.", "known_errors": ["Mean errors of r²SCAN+rVV10 against measurements at room temperature, with marks that were set beforehand: undoped wurtzites' stiffness, 5% on 15 values (mark 10%); undoped wurtzites' piezoelectric constants, 17% on 6 values (mark 20%); undoped wurtzites' static permittivity, 8% on 5 values (mark 15%); AlScN's stiffness, 5% on 14 values (mark 10%) and 8% on 6 changes with doping (mark 50%); AlScN's piezoelectric constants e, 10% on 11 values (mark 20%) and 22% on 2 changes with doping (mark 50%); AlScN's piezoelectric constants d, 13% on 7 values (mark 30%); d33 in wurtzite alloys other than AlScN, 57% on 4 values (mark 30%), which misses; their gain in d33, 37% on 6 changes with doping (mark 50%); AlN alloys' coupling, 36% on 7 values (mark 30%) and 65% on 2 changes with doping (mark 50%), which misses; AlN alloys' sound speed, 6% on 5 values (mark 7%) and 20% on 3 changes with doping (mark 50%); AlN alloys' static permittivity, 19% on 8 values (mark 20%); wurtzites' optical permittivity, 12% on 11 values (mark 10%) and 37% on 5 changes with doping (mark 50%), which misses.", "For AlN and its alloys alone, the sizes were off by these amounts: static permittivity −35 to +15% (9 values); constants e −13 to +24% (14 values); constants d −22 to +28% (9 values); coupling −4 to +94% (7 values); stiffness −16 to +14% (19 values); optical permittivity −6 to −3% (3 values).", "Most alloys' measured values are films' or resonators', and laboratories differ by up to about half, so that error may not all be the method's. Strained films, GaN's piezoelectric constants and hosts other than AlN, GaN and ZnO weren't checked against measurements.", "Against denser k-meshes, in three alloys, the semilocal permittivities, stiffnesses and e33 moved by 0.2% at most, and the shears' e by under 2%.", "In 8 polar cells VASP, along our DFT code's patterns of shifts, differed on average by 12.6% in the ions' part of ε33, 1.2% in e33 and 0.3% in C33.", "In 12 nitride alloys, the standard deviation between two or three quasi-random arrangements was 0 to 8% in e33, 1 to 12% in d33f and 0 to 5% in ε33."], "phases": {"wurtzite": {"static_permittivity_33": {"r²SCAN+rVV10": 12.39, "r²SCAN": 12.36, "PBEsol": 13.41, "LDA": 13.25, "HSE06": 12.2}, "static_permittivity_11": {"r²SCAN+rVV10": 9.82, "r²SCAN": 9.87, "PBEsol": 10.51, "LDA": 10.3, "HSE06": 9.69}, "optical_permittivity_33": {"r²SCAN+rVV10": 5.55, "r²SCAN": 5.51, "PBEsol": 6.12, "LDA": 6.09, "HSE06": 5.19}, "optical_permittivity_11": {"r²SCAN+rVV10": 5.24, "r²SCAN": 5.22, "PBEsol": 5.73, "LDA": 5.69, "HSE06": 4.95}, "e33_C_per_m2": {"r²SCAN+rVV10": 2.08, "r²SCAN": 1.97, "PBEsol": 2.19, "LDA": 2.37, "HSE06": 2.01}, "e31_C_per_m2": {"r²SCAN+rVV10": -0.58, "r²SCAN": -0.54, "PBEsol": -0.61, "LDA": -0.65, "HSE06": -0.54}, "e15_C_per_m2": {"r²SCAN+rVV10": -0.19, "r²SCAN": -0.18, "PBEsol": -0.21, "LDA": -0.23, "HSE06": -0.18}, "d33_pm_per_V": {"r²SCAN+rVV10": 17.4, "r²SCAN": 15.6, "PBEsol": 22.0, "LDA": 25.4, "HSE06": 16.0}, "d31_pm_per_V": {"r²SCAN+rVV10": -6.2, "r²SCAN": -5.6, "PBEsol": -7.9, "LDA": -9.1, "HSE06": -5.7}, "d15_pm_per_V": {"r²SCAN+rVV10": -2.0, "r²SCAN": -1.9, "PBEsol": -2.4, "LDA": -2.5, "HSE06": -1.8}, "d33f_pm_per_V": {"r²SCAN+rVV10": 9.96, "r²SCAN": 9.24, "PBEsol": 11.67, "LDA": 12.67, "HSE06": 9.4}, "e31f_C_per_m2": {"r²SCAN+rVV10": -1.82, "r²SCAN": -1.66, "PBEsol": -2.04, "LDA": -2.32, "HSE06": -1.7}, "thickness_coupling_kt2_percent": {"r²SCAN+rVV10": 15.9, "r²SCAN": 14.3, "PBEsol": 17.7, "LDA": 20.4, "HSE06": 14.9}, "C33_GPa": {"r²SCAN+rVV10": 209, "r²SCAN": 214, "PBEsol": 188, "LDA": 187, "HSE06": 214}, "C11_GPa": {"r²SCAN+rVV10": 302, "r²SCAN": 301, "PBEsol": 283, "LDA": 297, "HSE06": 304}, "C12_GPa": {"r²SCAN+rVV10": 138, "r²SCAN": 134, "PBEsol": 135, "LDA": 144, "HSE06": 137}, "C13_GPa": {"r²SCAN+rVV10": 125, "r²SCAN": 121, "PBEsol": 123, "LDA": 132, "HSE06": 123}, "C44_GPa": {"r²SCAN+rVV10": 96, "r²SCAN": 96, "PBEsol": 88, "LDA": 93, "HSE06": 98}, "sound_speed_along_c_km_per_s": {"r²SCAN+rVV10": 8.63, "r²SCAN": 8.66, "PBEsol": 8.27, "LDA": 8.29, "HSE06": 8.67}, "gap_eV": {"r²SCAN+rVV10": 1.65, "r²SCAN": 1.66, "PBEsol": 1.43, "LDA": 1.4, "HSE06": 2.63}, "lattice_constants_A": {"r²SCAN+rVV10": [3.23, 5.011], "r²SCAN": [3.233, 5.026], "PBEsol": [3.237, 5.004], "LDA": [3.213, 4.95], "HSE06": [3.229, 5.013]}, "what_explains_them_in_r²SCAN+rVV10": {"c_over_a": 1.551, "mean_u": 0.39, "least_and_most_buckling_of_a_column_A": [0.39, 0.65], "volume_per_cation_site_A3": 22.64, "density_g_per_cm3": 3.341, "by_element": {"Al": {"coordination": 3.9, "bond_A": 1.897, "bader_charge_e": 2.5, "born_charge_11_33_e": [2.7, 2.83], "shift_against_N_pm_per_MV_per_cm": 0.27, "shift_against_N_pm_per_percent_of_strain": 0.99}, "Mg": {"coordination": 3.9, "bond_A": 2.062, "bader_charge_e": 1.7, "born_charge_11_33_e": [1.92, 2.1], "shift_against_N_pm_per_MV_per_cm": 0.35, "shift_against_N_pm_per_percent_of_strain": 1.67}, "Ti": {"coordination": 3.8, "bond_A": 1.915, "bader_charge_e": 2.03, "born_charge_11_33_e": [3.42, 3.66], "shift_against_N_pm_per_MV_per_cm": 0.29, "shift_against_N_pm_per_percent_of_strain": 1.68}, "N": {"coordination": 3.8, "bond_A": 1.929, "bader_charge_e": -2.18, "born_charge_11_33_e": [-2.69, -2.85]}}, "largest_shear_stress_that_the_held_shape_leaves_GPa": 1.0, "effective_polar_frequency_11_33_per_cm": [616, 530], "ions'_part_of_the_permittivity_33": {"linear": 6.84, "between fields of ±1 MV/cm": 6.82}, "with_the_ions_clamped": {"e33_C_per_m2": -0.6, "C33_GPa": 365}, "ions'_part_of_e33_C_per_m2": {"linear": 2.69, "between strains of ±0.5%": 2.69}}}}, "changes": {"from": "AlN, stress-free", "the wurtzite phase's static permittivity along c": {"r²SCAN+rVV10": 3.24, "r²SCAN": 3.19, "PBEsol": 3.62, "LDA": 3.72, "HSE06": 3.05, "methods_agree_on_the_sign": "yes"}, "the wurtzite phase's e33, in C/m²": {"r²SCAN+rVV10": 0.57, "r²SCAN": 0.51, "PBEsol": 0.6, "LDA": 0.73, "HSE06": 0.48, "methods_agree_on_the_sign": "yes"}, "the wurtzite phase's d33 with its plane clamped, in pm/V": {"r²SCAN+rVV10": 6.04, "r²SCAN": 5.43, "PBEsol": 7.19, "LDA": 8.24, "HSE06": 5.38, "methods_agree_on_the_sign": "yes"}, "the wurtzite phase's thickness coupling kt², in %": {"r²SCAN+rVV10": 9.1, "r²SCAN": 7.9, "PBEsol": 10.1, "LDA": 12.5, "HSE06": 7.8, "methods_agree_on_the_sign": "yes"}, "the wurtzite phase's C33, in GPa": {"r²SCAN+rVV10": -175, "r²SCAN": -170, "PBEsol": -166, "LDA": -184, "HSE06": -167, "methods_agree_on_the_sign": "yes"}}, "r²SCAN+rVV10_structure_of_the_wurtzite_phase": {"cell_A": [[9.69, 0.0, 0.0], [0.0, 11.189, 0.0], [0.0, 0.0, 10.022]], "fractional_positions": {"Al": "0.9953 0.0029 0.0047; 0.1669 0.2460 0.0027; 0.9958 0.0058 0.5031; 0.1624 0.2487 0.5057; 0.9990 0.1718 0.7515; 0.1596 0.4110 0.7461; 0.9932 0.6645 0.2551; 0.9967 0.4976 0.5080; 0.9964 0.6609 0.7456; 0.3300 0.1672 0.2549; 0.5023 0.4142 0.2551; 0.4994 0.2488 0.5060; 0.5022 0.9254 0.2560; 0.5027 0.9204 0.7484; 0.8354 0.2480 0.9934; 0.6719 0.0014 0.5038; 0.8380 0.2464 0.5070; 0.6672 0.1703 0.7496; 0.8304 0.4150 0.7481; 0.6654 0.4964 0.9963; 0.8346 0.9191 0.2590; 0.6700 0.4956 0.5068; 0.8353 0.7516 0.5029; 0.6741 0.6627 0.7505", "Mg": "0.0054 0.1631 0.2486; 0.1672 0.4107 0.2492; 0.1633 0.9229 0.2443; 0.1660 0.9198 0.7483; 0.3364 0.0025 0.9988; 0.3318 0.0045 0.4992; 0.3358 0.1650 0.7424; 0.5032 0.4143 0.7468; 0.3307 0.4962 0.9999; 0.3321 0.6692 0.7449; 0.6723 0.0012 0.9974; 0.8340 0.7544 0.9954", "Ti": "0.9977 0.4969 0.9921; 0.1618 0.7524 0.9999; 0.1574 0.7530 0.5008; 0.5002 0.2524 0.9958; 0.5039 0.7512 0.9952; 0.3334 0.6662 0.2452; 0.3286 0.4930 0.4997; 0.5070 0.7536 0.5021; 0.6674 0.1640 0.2495; 0.8327 0.4147 0.2495; 0.6707 0.6672 0.2488; 0.8370 0.9200 0.7458", "N": "0.9811 0.9941 0.1880; 0.1775 0.2443 0.1857; 0.9976 0.1680 0.4532; 0.1580 0.4187 0.4546; 0.9890 0.0120 0.6912; 0.1533 0.2542 0.6922; 0.9992 0.1677 0.9441; 0.1531 0.4103 0.9398; 0.9875 0.5054 0.1880; 0.1589 0.7337 0.1972; 0.9898 0.6599 0.4438; 0.1472 0.9111 0.4539; 0.9941 0.4973 0.6969; 0.1493 0.7426 0.6848; 0.0046 0.6593 0.9354; 0.1534 0.9116 0.9606; 0.3479 0.0056 0.2104; 0.5030 0.2522 0.1993; 0.3320 0.1855 0.4437; 0.5093 0.4159 0.4452; 0.3451 0.9895 0.6998; 0.5155 0.2456 0.6864; 0.3358 0.1812 0.9489; 0.5084 0.4156 0.9542; 0.3474 0.5062 0.2122; 0.5058 0.7561 0.1982; 0.3354 0.6692 0.4445; 0.5193 0.9108 0.4441; 0.3199 0.4935 0.6837; 0.5199 0.7524 0.6881; 0.3322 0.6771 0.9556; 0.5089 0.9037 0.9367; 0.6692 0.9984 0.2069; 0.8245 0.2568 0.1861; 0.6713 0.1662 0.4423; 0.8338 0.4137 0.4435; 0.6683 0.0046 0.6933; 0.8323 0.2529 0.6959; 0.6710 0.1755 0.9410; 0.8290 0.4144 0.9423; 0.6661 0.4993 0.1935; 0.8317 0.7502 0.2070; 0.6732 0.6620 0.4422; 0.8329 0.9153 0.4514; 0.6802 0.5060 0.6901; 0.8350 0.7448 0.6926; 0.6624 0.6567 0.9416; 0.8447 0.9229 0.9282"}}, "run_times": ["one phase's search with PET-MAD, and its r²SCAN+rVV10 relaxations in our DFT code, 2 runs (96 atoms): 91 to 209 s each on 8 vCPUs (AMD EPYC).", "r²SCAN+rVV10 relaxations and responses to fields and strains, for 1 phase, in our DFT code (96 atoms): 62 s on one H200.", "the phases relaxed again in r²SCAN, in our DFT code, with steps from PET-MAD (96 atoms): 55 s on 8 vCPUs (AMD EPYC).", "r²SCAN relaxations and responses to fields and strains, for 1 phase, in our DFT code (96 atoms): 40 s on one H200.", "the phases relaxed again in PBEsol, in our DFT code, with steps from PET-MAD (96 atoms): 45 s on 8 vCPUs (AMD EPYC).", "PBEsol relaxations and responses to fields and strains, for 1 phase, in our DFT code (96 atoms): 46 s on one H100.", "the phases relaxed again in LDA, in our DFT code, with steps from PET-MAD (96 atoms): 47 s on 8 vCPUs (AMD EPYC).", "LDA relaxations and responses to fields and strains, for 1 phase, in our DFT code (96 atoms): 30 s on one H200.", "HSE06 relaxations and responses to fields and strains, for 1 phase, in our DFT code (96 atoms): 174 s on one H100."]}